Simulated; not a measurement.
{"formula": "CsRhIrSb2", "space_group": "I-4m2", "property": "orbital make-up of the electronic states", "method": {"name": "r²SCAN+rVV10, with Löwdin's projections of the states", "program": "our DFT code", "known_error": "In our tests on 61 crystals, our DFT code and VASP agreed within 0.05 eV on a centre and 1 point on a share nine times in ten, but another choice of orbitals often changes a share by 10 to 60% of itself, and typically moves a centre by 0.1 eV, or by 0.3 for an early metal's d and 0.7 for a metal's p."}, "notes": ["Our DFT code projects the states on free atoms' orbitals, made orthogonal by Löwdin's method, and our own script averages over energy, so counts and shares are approximate.", "A shell's centre is the mean energy of the middle 80% of its filled states, over all its element's atoms, and its marks are the means around their 10% and 90% points. Its count includes its share of the bonds, so a formally empty shell has one too.", "Energies are from the Fermi level, and states are counted down to −12 eV, or −17 for Cs 5p, Sb 5s and Sb 5p. A shell may have gaps between its marks, so its centre is a mean and needn't be a level. Weight in a distant band can pull a mark far out, and the centre too.", "Densities of states are of both spins, and are converged to about 5%, except beside narrow peaks and in dips. Those at the Fermi level are averaged over about 0.1 eV, so beside a steep edge they take in its tail.", "The empty d shell of Cs isn't projected on, though those of Ca, Sr and Ba are. So the other atoms' figures take in part of that weight, and can read up to about a fifth higher than they would beside one of those three.", "The rest of the states lies in shells that aren't named, such as most elements' outer s, or in no orbital, as between the atoms. Most metals' empty p shells aren't projected on, so their neighbours' counts and shares take in part of that weight.", "These states are calculated without spin–orbit coupling, which would split Cs 5p, Ir 5d and Sb 5p."], "values": {"filled_shells": {"Cs 5p": {"electrons_per_atom": 5.9, "centre_eV": -10.09, "lower_mark_eV": -10.9, "upper_mark_eV": -9.7}, "Rh 4d": {"electrons_per_atom": 8.4, "centre_eV": -2.98, "lower_mark_eV": -5.0, "upper_mark_eV": -1.5}, "Ir 5d": {"electrons_per_atom": 8.2, "centre_eV": -3.21, "lower_mark_eV": -5.3, "upper_mark_eV": -1.5}, "Sb 5s": {"electrons_per_atom": 1.7, "centre_eV": -10.07, "lower_mark_eV": -11.4, "upper_mark_eV": -4.8}, "Sb 5p": {"electrons_per_atom": 3.5, "centre_eV": -3.72, "lower_mark_eV": -5.8, "upper_mark_eV": -1.3}}, "states_at_the_fermi_level_per_eV_per_atom": 0.28, "mean_states_per_eV_per_atom_in_ranges_from_the_fermi_level": {"−1.5 to 0 eV": 0.29, "−0.3 to 0 eV": 0.24, "0 to 0.3 eV": 0.34, "0 to 1.5 eV": 0.64}, "shares_at_the_fermi_level_percent": {"Sb 5p": 46, "Ir 5d": 20, "Rh 4d": 18, "Sb 5s": 1, "the rest": 15}, "states_at_the_fermi_level_per_eV_per_atom_of_its_element": {"Rh 4d": 0.25, "Ir 5d": 0.27, "Sb 5s": 0.009, "Sb 5p": 0.32}}, "structure": {"cell": {"a": 4.164, "c": 15.742}, "sites": [["Cs", "2a", 0, 0, 0], ["Rh", "2c", 0, 0.5, 0.25], ["Ir", "2d", 0, 0.5, 0.75], ["Sb", "4e", 0, 0, 0.3471]], "relaxed_in": "r²SCAN+rVV10", "starting_structure": "a calculated one from the Open Quantum Materials Database"}, "ground_state": {"method": "r²SCAN+rVV10", "program": "our DFT code", "energy_above_hull_meV_per_atom": 0, "magnetic_order": "none"}, "notes_on_the_results": {"notes": ["Within 1.5 eV of the Fermi level the density of states, per eV and atom and averaged over about 0.1 eV, is highest (0.91) at +0.65 eV. Within 1.5 eV of the Fermi level it is lowest (0.21) at −0.30 eV."]}, "run_times": {"this_property": ["Our DFT code, r²SCAN+rVV10 single point with density of states (5 atoms, 9×9×9 k-mesh, 16×16×16 k-mesh for the density of states): 22 s on 16 vCPUs (Intel Xeon)."]}}